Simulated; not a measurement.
{"formula": "Cu2FeSnSe4", "space_group": "I-42m", "property": "electronic permittivity and Born charges", "method": {"name": "HSE06 perturbation theory, with the ions held, on the structure from r²SCAN, in its magnetic order and averaged over that order's domains", "program": "dft", "known_error": "In our tests of HSE06 on 15 magnetic insulators, beside four in which it gave no value or didn't finish, the electronic permittivity was typically 6% from the measured one, and no crystal's mean error was much over 10%, except in two compounds of Eu, whose values were 20 and 51% too high."}, "notes": ["The structure's stability wasn't tested in HSE06.", "The values leave out spin–orbit coupling.", "The remaining notes are on the crystal's structure and ground state.", "r²SCAN can choose the wrong magnetic order, or give one to a crystal that really has none."], "caution": "Some of these results are doubtful; see the notes after them.", "structure": {"cell": {"a": 5.731, "c": 11.198}, "sites": [["Cu", "4d", 0, 0.5, 0.25], ["Fe", "2a", 0, 0, 0], ["Sn", "2b", 0, 0, 0.5], ["Se", "8i", 0.238, 0.238, 0.1334]], "relaxed_in": "r²SCAN", "starting_structure": "a calculated one from the Materials Project"}, "values": {"electronic_permittivity": null, "refractive_index": null, "principal_refractive_indices": null, "birefringence": null, "reflectance_below_the_gap": null, "electronic_polarisability_Å3_per_formula_unit": null, "electronic_permittivity_tensor": null, "born_charges_e": null}, "ground_state": {"method": "r²SCAN", "program": "dft", "energy_above_hull_meV_per_atom": 28, "magnetic_order": "antiferromagnetic"}, "notes_on_the_results": {"notes": ["The numbers that follow are only as calculated, and are too unsure to count as results. The response to a field didn't converge with the k-points of our usual mesh, and a run on a finer one gave no result.", "Electronic permittivity ε∞, with the ions held: 8.68 in the plane of a and b and 8.49 along c, with a mean of 8.61. Well below the gap and above the vibrations, the mean gives a refractive index of 2.935, and the birefringence is 0.032, with the lower index for a field along c.", "Born charges in e, as means over directions: Cu +0.90, Fe +1.68, Sn +2.85, Se −1.59 (principal values −2.12, −1.50 and −1.14).", "Where the gap without exact exchange is narrow or closed, as it is here, HSE06's electronic permittivity can be far off.", "The remaining notes are on the crystal's structure and ground state.", "Without a U, the gap in r²SCAN of a compound with moments on an open d shell can be several times too narrow."]}, "run_times": {"this_property": ["HSE06 single point (16 atoms, 36 k-points, spin-polarised): 2.1 min on 16 vCPUs (AMD EPYC).", "HSE06 DFPT permittivity and Born charges with their ground state (16 atoms, 36 k-points, spin-polarised): 99 min on 32 vCPUs (AMD EPYC).", "PBEsol+U single point, 4 runs (16 atoms, spin-polarised): from 8 s (16 k-points, light settings) to 45 s (36 k-points) on 4 vCPUs (AMD EPYC), summing to 1.8 min.", "PBEsol+U single point (16 atoms, 216 k-points, spin-polarised): 37 s on 16 vCPUs (AMD EPYC).", "PBEsol+U search for the lowest filling of the orbitals, 2 runs (16 atoms, 8 k-points, spin-polarised, light settings): 8 to 93 s each on 4 vCPUs (AMD EPYC).", "PBEsol+U single point with band energies, 3 runs (16 atoms, 216 k-points, spin-polarised): from 39 s (bands at 7 k-points) to 63 s (bands at 103 k-points) on 16 vCPUs (AMD EPYC), summing to 2.5 min.", "HSE06 DFPT permittivity and Born charges with their ground state, unfinished (16 atoms, 108 k-points, spin-polarised): 10 h on 32 vCPUs (AMD EPYC).", "Together these used 374 vCPU-hours."]}}